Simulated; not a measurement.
{"property": "binding of a point defect to a dislocation", "host": "ZnSe", "host_structure": "zinc-blende", "dislocation": "30° Shockley partial", "burgers_vector": "1/6⟨112⟩, 2.31 Å long", "line": "⟨110⟩", "glide_plane": "{111}", "core": "Zn core", "form": "glide set, unreconstructed", "defect": "Al in place of Zn", "series": ["Substitutes for Zn, and its vacancy, at the 30° Shockley partial (Zn core) in ZnSe, by defect", "Al in place of Zn at the dislocations of ZnSe, by dislocation"], "definition": "The defect's energy in the perfect crystal less that at its best place found at the core, each over the same cell without it, so that a positive value means attraction. The defect is defined by the atoms added and removed, and may take any shape. The main value has the Fermi level at the middle of each method's own gap, and on each side the charge that HSE06 makes stable there, among those found. The cores' own bands keep their filling.", "cell": "A periodic cell of 576 atoms, 16.0 Å long along the line, has two straight dislocations of opposite sign, joined by a ribbon of intrinsic stacking fault. Each lies 19 Å from the nearest other, and the cell was strained to cancel its mean stress, except along the line. The two cores are chemically unlike, and can carry opposite charges, which shifts each one's electrostatic potential. One dislocation takes the defect.", "method": "Plane-wave PAW DFT in our DFT code, at 0 K, with no vibrations or spin–orbit coupling. Every run has a cutoff of 330 eV (the middle of its fade, and below the program's default for many elements), with our DFT code's larger frozen core for Se, and Gaussian smearing of 0.01 eV. r²SCAN relaxed the structures, at its own lattice. The values in HSE06 and a dielectric-dependent r²SCAN hybrid (15.6% exact exchange, which is 1/ε∞ in r²SCAN) are single points on those. Each supercell's energy follows our DFT code's search for lower electronic states, magnetic ones included. The reference is a perfect supercell of 576 atoms with the same length along the line. Forces are under 0.02 eV/Å, at the k-point (¼, ¼, ¼). Charged cells have Kumagai and Oba's correction, with r²SCAN's static permittivity (a mean of 9.5), and the two cells are aligned by the potential at the atoms farthest from the cores. A charge counts only where our own test finds its carriers bound to the defect, and not spread through the cell or along a core. A carrier that only a hybrid's own relaxation would trap is missed.", "search": "At the core the learned potential PET-MAD made 56 relaxations, from unlike sites and from random leaps. At each charge of the main search another learned potential relaxed 35 starts. DFT relaxed 24 structures: the lowest of those and some sites picked for their strain or bonding, and at other charges its own lowest and some with a bond opened, and some for their likeness to the crystal's best. The perfect crystal was searched likewise, with 3 in DFT.", "known_errors": "This kind of calculation missed its small check against measurements. In Si, r²SCAN binds neutral O 44% and neutral B 90% more strongly than measured, and neutral Au 53% more weakly, though measurements average over sites. A weaker check of sites, mostly against images of nitride alloys, passed with 9 of 10: in eight cases in GaN, AlN and diamond (four from one experiment) r²SCAN puts the solute on the observed side of the core, as its size alone would, and in GaN it picks the dislocation that gathers more Al, but not the one that gathers more Mg. Binding energies in other hosts, and the charge levels, are unchecked. In 15 repeats, a cell with 1.8 times the atoms changed r²SCAN's binding by 0.025 eV (3%) on average, and by up to 0.08 eV (20%) for a charged dopant in GaAs. In 5, a longer line changed it by 0.016 eV (1%) on average. In 29 random cases, two searches from different seeds, one twice as wide and neither with exchanges of atoms, gave main values within 0.05 eV in 25. For a vacancy and an interstitial in SiC they differed by 0.6 and 0.7 eV (19 and 66%). In 6 cases the energy at some charge differed by over 0.1 eV, so the other charges and the levels are less sure. On 67 bindings in 14 semiconductors, r²SCAN in VASP differed by 0.024 eV (2%) on average, and at most by 0.18 eV (43%), for Cu in InP. That leaves out five in which VASP ended in another spin state, and those in which it gave no value. In 58 tests of r²SCAN, PBEsol and RPBE on small cells, these settings gave forces within 0.5% of those at 600 eV with the default cores.", "doubts": ["A charged defect's binding here includes the electrostatic potential of a charged line, which depends on the distance to the other core, and in a real crystal on its screening.", "Some of these results are doubtful; see the notes after them."], "charge": {"at_the_core": 1, "in_the_perfect_crystal": 1}, "binding_energy_eV": {"r²SCAN": -0.22, "HSE06": -0.24, "dielectric-dependent r²SCAN hybrid": -0.24}, "agreement": "All find repulsion. They span 0.02 eV, or 9% of their mean size.", "by_charge": {"+1": {"r²SCAN at the core": "4 Se at 2.39–2.43 Å, 0.0 μB", "r²SCAN in the perfect crystal": "4 Se at 2.41–2.42 Å, 0.0 μB", "binding_eV": {"r²SCAN": -0.22, "HSE06": -0.24}}, "0": {"r²SCAN at the core": "4 Se at 2.39–2.42 Å, 1.0 μB", "r²SCAN in the perfect crystal": "leaves electrons in a band"}, "−1": {"r²SCAN at the core": "1 Zn + 3 Se at 2.42–2.50 Å, 0.0 μB", "r²SCAN in the perfect crystal": "leaves electrons in a band"}, "−3": {"r²SCAN at the core": "4 Se at 2.38–2.43 Å, 0.0 μB, but not stable while the clean core is neutral, so the core itself may hold these carriers", "r²SCAN in the perfect crystal": "not calculated"}}, "charge_levels": {"about": "Transitions between the charges that count, in eV above the perfect crystal's valence edge, so with no shallow, hydrogen-like ones. HSE06 has only the charges that r²SCAN makes stable, or nearly so, in or near its gap, at the core or in the crystal. The core's are given only within the window in which the clean core stays neutral, as judged by the clean array's bands and by opening or forming a bond to trap two carriers, with like trials of one.", "r²SCAN": {"crystal's_gap": 1.88, "in_the_perfect_crystal": "none found", "window": [0.57, 1.56], "at_the_core": {"+1/−1": 1.08}, "binding_eV_with_the_Fermi_level_at_the_window's_ends": [-0.22, 0.74]}, "HSE06": {"crystal's_gap": 2.42, "in_the_perfect_crystal": "none found", "window": [0.62, 2.0], "at_the_core": {"+1/−1": 1.47}, "binding_eV_with_the_Fermi_level_at_the_window's_ends": [-0.24, 0.82]}}, "by_place": {"about": "r²SCAN's binding at each unlike place that it relaxed, with the charge +1 there and in the perfect crystal. It leaves out 1 where the defect didn't hold that charge or the other dislocation changed, which may be lower.", "columns": ["x from the core's middle (Å)", "y", "the clean site's volume (% over the crystal's)", "nearest atoms", "binding (eV)"], "rows": [[-9.8, -9.9, 0.0, "4 Se at 2.41–2.42 Å", 0.0, "between the dislocations"], [-4.6, 3.2, -1.3, "4 Se at 2.39–2.43 Å", -0.22], [2.3, 3.3, -2.3, "4 Se at 2.39–2.43 Å", -0.3], [-1.2, 3.3, -2.3, "4 Se at 2.38–2.43 Å", -0.36], [-1.8, -3.4, 3.2, "4 Se at 2.40–2.46 Å", -0.43], [3.3, -0.1, -1.0, "4 Se at 2.38–2.46 Å", -0.48], [0.0, 0.2, 14.5, "3 Se at 2.32–2.33 Å", -1.1]]}, "structures_in_r²SCAN": {"about": "Of the main states. Atoms are given in Å from the guest, with z along the line, and at the core y normal to {111}. The crystal's nearest neighbours are 2.45 Å apart. A Löwdin charge depends on its basis, and suits only a comparison of the two places.", "clean_core": {"period_ang": 4.01, "in_8.01_ang_of_line": {"rings_of_3_4_5_or_7_atoms": {}, "atoms_without_their_four_usual_neighbours": {"Zn bonded to 3 Se": 2}}, "shortest_and_longest_bonds_ang": {"Zn–Se": [2.36, 2.52]}, "least_and_greatest_bond_angle_deg": [94, 125]}, "at_the_core": {"ang_from_the_core's_middle": 5.6, "side": "the extra half-plane's (compressed)", "clean_site's_Voronoi_volume_percent_over_the_crystal's": -1.3, "clean_site's_neighbours": {"Se": 4}, "electron's_potential_energy_at_the_clean_site_over_the_far_atoms'_eV": -0.24, "nearest_atoms": "4 Se at 2.39–2.43 Å", "ang_off_its_site": 0.01, "host_atoms_that_moved_over_0.3_bonds": 0, "Lowdin_charge_e": 0.5, "moment_added_to_the_cell_muB": 0.0, "charge_correction_eV": 0.08, "atoms": ["Al 0.00 0.00 0.00", "Se -2.23 -0.85 0.07", "Se -0.03 2.40 -0.07", "Se 1.15 -0.82 -1.97", "Se 1.16 -0.81 1.97", "Zn 3.43 0.13 1.79", "Zn -2.08 -3.35 0.26", "Zn 1.33 -3.30 -1.73", "Zn -3.46 -0.01 -1.98", "Zn -1.23 3.26 1.98", "Zn 2.30 3.32 -0.21", "Zn -0.04 0.03 4.04", "Zn -0.03 0.03 -4.05", "Zn -3.46 -0.01 2.12", "Zn 3.42 0.12 -2.20", "Zn -1.23 3.26 -2.12", "Zn 1.33 -3.30 2.24"]}, "in_the_perfect_crystal": {"nearest_atoms": "4 Se at 2.41–2.42 Å", "ang_off_its_site": 0.0, "host_atoms_that_moved_over_0.3_bonds": 0, "Lowdin_charge_e": 0.51, "moment_added_to_the_cell_muB": 0.0, "charge_correction_eV": 0.08, "atoms": ["Al 0.00 0.00 0.00", "Se 0.00 2.41 0.00", "Se -2.28 -0.81 0.00", "Se 1.14 -0.81 -1.97", "Se 1.14 -0.80 1.97", "Zn 3.51 0.02 -1.99", "Zn 3.51 0.02 1.99", "Zn -1.18 3.28 -2.04", "Zn -3.48 0.02 -2.04", "Zn 1.15 -3.32 -1.99", "Zn -3.48 0.02 2.05", "Zn -1.18 3.28 2.05", "Zn 1.15 -3.32 1.99", "Zn 2.36 3.28 0.00", "Zn -0.03 0.02 -4.04", "Zn -2.30 -3.32 0.00", "Zn -0.03 0.02 4.04"]}}, "notes_on_the_results": {"doubts": ["The defect is hardly bound or is repelled, so the value is only that of the best place tried, 6 Å from the core's middle, and would tend to zero farther out."]}, "run_times": ["r²SCAN relaxation of the host alone in the dipole's cell, with a search for lower electronic states, in our DFT code (576 atoms): 45 s on one H100.", "a search of a defect's sites and shapes, with the learned potential PET-MAD, 2 runs (576 atoms): 140 to 154 s each on 16 vCPUs (Intel Xeon).", "r²SCAN relaxation of the defect in the dipole's cell, with a search for lower electronic states, in our DFT code, 24 runs (576 atoms): 43 to 372 s each on one H100.", "relaxations with a learned potential, and not DFT, 7 runs (576 atoms): 5 to 15 s each on one shared H100.", "r²SCAN relaxation of the host after the guest has left, in the dipole's cell, with a search for lower electronic states, in our DFT code, 4 runs (576 atoms): 59 to 80 s each on one H100.", "HSE06 single point of the defect in the dipole's cell, with a search for lower electronic states, in our DFT code, 3 runs (576 atoms): 100 to 101 s each on one H100.", "HSE06 single point of the host alone in the dipole's cell, with a search for lower electronic states, in our DFT code (576 atoms): 102 s on one H100.", "r²SCAN relaxation of carriers that the clean core traps, in the dipole's cell, with a search for lower electronic states, in our DFT code, 6 runs (576 atoms): 46 to 294 s each on one H100.", "HSE06 single point of carriers that the clean core traps, in the dipole's cell, with a search for lower electronic states, in our DFT code (576 atoms): 100 s on one H100.", "dielectric-dependent r²SCAN hybrid single point of the defect in the dipole's cell, with a search for lower electronic states, in our DFT code (576 atoms): 146 s on one H100.", "dielectric-dependent r²SCAN hybrid single point of the host alone in the dipole's cell, with a search for lower electronic states, in our DFT code (576 atoms): 134 s on one H100.", "r²SCAN relaxation of the host alone in the perfect supercell, with a search for lower electronic states, in our DFT code (576 atoms): 46 s on one H100.", "r²SCAN relaxation of the defect in the perfect supercell, with a search for lower electronic states, in our DFT code, 3 runs (576 atoms): 43 to 72 s each on one H100.", "HSE06 single point of the defect in the perfect supercell, with a search for lower electronic states, in our DFT code (576 atoms): 99 s on one H100.", "HSE06 single point of the host alone in the perfect supercell, with a search for lower electronic states, in our DFT code (576 atoms): 96 s on one H100.", "dielectric-dependent r²SCAN hybrid single point of the defect in the perfect supercell, with a search for lower electronic states, in our DFT code (576 atoms): 139 s on one H100.", "dielectric-dependent r²SCAN hybrid single point of the host alone in the perfect supercell, with a search for lower electronic states, in our DFT code (576 atoms): 143 s on one H100."]}